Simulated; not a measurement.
{"formula": "RbMgInP2", "space_group": "C2/m", "property": "relaxed structure and formation energy", "method": {"name": "r²SCAN+rVV10", "program": "dft"}, "notes": ["A learned potential took the relaxation's first steps, and DFT finished it. No distortion of lower symmetry was looked for, except any that an order of spins or orbitals brings, so the crystal may be unstable against one.", "The hull is built from a list of measured and predicted phases of these elements, in the same method. Most of those were relaxed by a learned potential and then loosely by DFT, which in a few left the potential's cell as it was.", "A label such as P1 counts that element's sites, in the structure's order.", "The formation energy is relative to bcc Rb, hcp Mg, fcc In and black P (measured enthalpies usually start from red P or else from white P, which lies higher).", "Our list of phases has no other structure of this formula, so none was compared.", "The gap in r²SCAN+rVV10 is typically 20 to 30% too narrow, by our tests."], "values": {"formation_energy_eV_per_atom": -0.606, "energy_above_hull_meV_per_atom": 15, "cohesive_energy_eV_per_atom": 3.08, "band_gap_eV": 1.39, "gap_is_direct": false, "least_direct_gap_eV": 1.42, "density_g_per_cm3": 3.37, "volume_Å3_per_atom": 28.25, "magnetic_order": "none", "dimensions_of_bonding": 3, "is_polar": false, "nearest_neighbours_Å": {"Mg–P": 2.54, "In–P": 2.55, "Rb–P": 3.38}, "neighbours": {"Rb": "6 P at 3.38 to 3.85 Å [distorted RbP₆ trigonal prism; 1 more P at 4.61 Å]", "Mg": "4 P (2 at 2.54 and 2 at 2.57 Å) and 2 In at 3.13 Å [MgP₄ tetrahedron, angles 102 to 118°]", "In": "4 P (1 at 2.55, 2 at 2.57 and 1 at 2.79 Å) and 2 Mg at 3.13 Å [InP₄, with angles of 94, 103, 113 and 119°]", "P1": "1 Mg at 2.57 Å, 2 In at 2.57 Å and 4 Rb (1 at 3.38, 2 at 3.70 and 1 at 3.85 Å)", "P2": "3 Mg (2 at 2.54 and 1 at 2.57 Å), 2 In at 2.55 and 2.79 Å and 2 Rb at 3.55 Å"}, "shortest_distances_of_other_pairs_Å": {"Mg–Mg": 3.23, "In–In": 3.65, "Rb–Mg": 3.9}, "lowest_mixture_of_other_formulas": [{"formula": "Rb2Mg5P4", "space_group": "Cmcm", "share_of_atoms": 0.44, "formation_energy_eV_per_atom": -0.814, "structure_is_by_analogy": true}, {"formula": "RbInP", "space_group": "C2/m", "share_of_atoms": 0.28, "formation_energy_eV_per_atom": -0.534, "structure_is_by_analogy": true}, {"formula": "InP", "space_group": "F-43m", "share_of_atoms": 0.213, "formation_energy_eV_per_atom": -0.353, "structure_is_from": "the Materials Project"}, {"formula": "Rb2P3", "space_group": "Fmmm", "share_of_atoms": 0.067, "formation_energy_eV_per_atom": -0.567, "structure_is_from": "the Materials Project"}], "energy_above_that_mixture_meV_per_atom": 15}, "structure": {"cell": {"a": 13.639, "b": 4.283, "c": 9.779, "beta": 98.44}, "sites": [["Rb", "4i", 0.1535, 0, 0.1542], ["Mg", "4i", 0.1824, 0, 0.5669], ["In", "4i", 0.4503, 0, 0.3163], ["P", "4i", 0.1227, 0, 0.8044], ["P", "4i", 0.3706, 0, 0.5628]], "relaxed_in": "r²SCAN+rVV10", "before_relaxation": {"source": "a calculated one from the Alexandria database", "space_group": "C2/m", "cell": {"a": 13.826, "b": 4.327, "c": 9.885, "beta": 98.52}, "sites": [["Rb", "4i", 0.1537, 0, 0.1541], ["Mg", "4i", 0.1825, 0, 0.5668], ["In", "4i", 0.4504, 0, 0.3176], ["P", "4i", 0.1227, 0, 0.8032], ["P", "4i", 0.3702, 0, 0.5625]]}}, "notes_on_the_results": {"notes": ["Through its 4 P, Mg shares edges with 2 Mg and 2 In, and corners with 2 Mg (Mg–P–Mg 115°) and 4 In. Through its 4 P, In shares edges with 2 Mg and 1 In, and corners with 4 Mg and 2 In (In–P–In 113°). That count leaves out Rb.", "No moments survive from a start with parallel spins.", "The band gap is indirect, from the zone-boundary point k = (0, 0, 0.5) to Γ. The least direct gap lies at Γ. Here k is in the reciprocal axes of the conventional cell."], "on_the_method": {"known_error": "On compounds with a large volume per atom in our tests, it missed measured formation enthalpies by 0.06 eV per atom and volumes by 1.7% on average. Its competing phases and elements may have used any of our builds. Put on one zero, their energies agreed within 0.13 meV per atom in nine of ten, but about one magnetic run in fifty ended in another state."}}, "run_times": {"relaxation_and_ground_state": ["The learned potential PET-MAD, first guess at the structure, which DFT may not use (10 atoms): 13 s on 4 vCPUs (AMD EPYC).", "r²SCAN+rVV10 single point (10 atoms, 36 k-points, spin-polarised): 20 s on 4 vCPUs (Intel Xeon).", "r²SCAN+rVV10 single point (10 atoms, 144 k-points): 7 s on 16 vCPUs (Intel Xeon).", "r²SCAN+rVV10 relaxation (10 atoms, 36 k-points, 5 steps): 11 s on 16 vCPUs (Intel Xeon).", "r²SCAN+rVV10 single point with band energies (10 atoms, 36 k-points, bands at 86 k-points): 12 s on 16 vCPUs (Intel Xeon).", "r²SCAN+rVV10 single point with band energies (10 atoms, 36 k-points, bands at 30 k-points): 14 s on 4 vCPUs (Intel Xeon).", "Together these used 11 vCPU-minutes."]}}